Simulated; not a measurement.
{"formula": "ZnNiHfO4", "space_group": "Imma", "property": "band gap and magnetic moments under pressure", "method": {"name": "r²SCAN+U (U = 2.4 eV on Ni), from cells of slightly less and more volume with the shape and atoms relaxed, at 0 K", "program": "dft", "known_error": "In our tests of r²SCAN on nine mostly stiff crystals without moments, the gap's dE/d ln V was on average 1.0 eV from the measured one and its dE/dP 7 meV per GPa, though a soft crystal's error per GPa can be many times that, and those tests say nothing of a magnet's slopes."}, "notes": ["The slopes leave out spin–orbit coupling, which can change them.", "The remaining notes are on the crystal's structure and ground state.", "In our tests on oxides of divalent Mn or Ni, the gap in r²SCAN with a U was mostly too narrow, by up to 1.8 eV.", "r²SCAN+U can choose the wrong magnetic order, or give one to a crystal that really has none."], "values": {"gap_slope_with_pressure_meV_per_GPa": 23.0, "gap_slope_with_log_volume_eV": -3.82, "least_direct_gap_slope_with_log_volume_eV": -3.81, "log_moment_slope_with_log_volume": 0.01, "hydrostatic_bulk_modulus_GPa": 166}, "structure": {"cell": {"a": 5.993, "b": 6.284, "c": 8.55}, "sites": [["Zn", "4e", 0, 0.25, 0.6359], ["Ni", "4c", 0.25, 0.25, 0.25], ["Hf", "4a", 0, 0, 0], ["O", "8h", 0, 0.0179, 0.2414], ["O", "8i", 0.2306, 0.25, 0.0014]], "relaxed_in": "r²SCAN+U (U = 2.4 eV on Ni)", "starting_structure": "a calculated one from the Alexandria database"}, "ground_state": {"method": "r²SCAN+U", "program": "dft", "energy_above_hull_meV_per_atom": 65, "band_gap_eV": 3.11, "band_gap_with_spin_orbit_eV": 3.11, "magnetic_order": "antiferromagnetic"}, "notes_on_the_results": {"notes": ["With 2% less and more volume (steps of 0.02 in ln V), and the shape and atoms relaxed, in the same magnetic order, the pressure changes by +3.47 and −3.18 GPa, which is a bulk modulus of 166 GPa. Each 1% of volume changes a by 0.36%, b by 0.20% and c by 0.44%.", "The r²SCAN+U gap changes by +74 meV when squeezed and by −79 meV when stretched, so dE/d ln V is −3.82 eV and dE/dP is 23.0 meV per GPa.", "The gap stays direct, so the least direct gap has nearly the same slope.", "The integral of the spin density's size, which is 0.29 μB per atom, changes by −0.02% when squeezed and by +0.01% when stretched, so d ln m/d ln V is 0.01."]}, "run_times": {"this_property": ["r²SCAN+U relaxation in a fixed cell, 8 runs (28 atoms, 144 k-points, spin-polarised): from 42 s (3 steps) to 1.7 min (4 steps) on 16 vCPUs, summing to 9.0 min.", "r²SCAN+U single point with band energies, 3 runs (28 atoms, 144 k-points, bands at 47 k-points, spin-polarised): 33 to 37 s each on 16 vCPUs (AMD EPYC), summing to 1.8 min.", "Together these used 2.9 vCPU-hours."]}}